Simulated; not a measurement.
{"formula": "TiNi4Ir", "space_group": "F-43m", "property": "magnetic ground state among collinear orders", "method": {"name": "r²SCAN", "program": "dft", "known_error": "On metals of V to Ni other than oxides and halides in our tests, it told rightly whether a magnet has a net moment or is an antiferromagnet in 82 of 96, made strong magnets' net moments 14% too large on average, and gave moments to 13 of 22 that have no magnetic order. Its competing phases and elements may have used any of our builds. Put on one zero, their energies agreed within 0.13 meV per atom in nine of ten, but about one magnetic run in fifty ended in another state."}, "notes": ["The moments are spins alone, and a site's is that within a sphere whose radius is about 0.4 of its atom's shortest bond.", "The values with spin–orbit coupling rest on a further run, with no atom moved and the spins started along c. All the others leave it out.", "Moments that are too large can reverse the polarisation's sign, as they do in iron.", "In our tests r²SCAN made most magnetic metals' net moments too large, a few by over half. A weak moment can be several times too large, and even a large one may not be real."], "caution": "Some of these results are doubtful; see the notes after them.", "structure": {"cell": {"a": 6.568}, "sites": [["Ti", "4a", 0, 0, 0], ["Ni", "16e", 0.6242, 0.6242, 0.6242], ["Ir", "4c", 0.25, 0.25, 0.25]], "relaxed_in": "r²SCAN", "starting_structure": "a calculated one from the Alexandria database"}, "values": {"magnetic_order": "ferrimagnetic", "kind_of_order_is_decided_in_this_method": true, "net_moment_μB_per_formula_unit": 1.61, "magnetisation_T": 0.26, "site_moments_μB": {"Ti": -0.28, "Ni": 0.46, "Ir": 0.36}, "spin_polarisation_at_fermi_level_percent": -33, "with_spin_orbit": {"sizes_of_spin_moments_μB": {"Ti": 0.27, "Ni": 0.43, "Ir": 0.33}, "net_spin_moment_μB_per_formula_unit": 1.49}, "without_it_on_the_same_k_points": {"sizes_of_spin_moments_μB": {"Ti": 0.3, "Ni": 0.46, "Ir": 0.37}, "net_spin_moment_μB_per_formula_unit": 1.6}, "list_of_orders": [{"order": "the ground state's order (spins opposed in none of the Ni–Ni pairs at 2.34 Å and all of the Ni–Ti pairs at 2.72 Å)", "energy_meV_per_magnetic_atom": 0}, {"order": "spins opposed in half of the Ni–Ni pairs at 2.34 Å (no moment on Ti, 0.3 μB on Ni and 0.1 μB on Ir)", "energy_meV_per_magnetic_atom": 15.5}, {"order": "spins opposed in 2/3 of the Ni–Ni pairs at 2.34 Å (no moment on Ti, 0.3 μB on Ni and no moment on Ir)", "energy_meV_per_magnetic_atom": 16.6}]}, "ground_state": {"method": "r²SCAN", "program": "dft", "energy_above_hull_meV_per_atom": 82}, "notes_on_the_results": {"notes": ["By their coarse meshes of k-points, the list's energies can be several meV off.", "The polarisation is averaged over about 0.1 eV, and is negative since it favours the minority spin.", "Spins are parallel out to 2.34 Å, and opposed in all of the Ni–Ti pairs at 2.72 Å and in all of the Ir–Ti pairs at 2.84 Å. DFT often gives a metal weak moments that the real one lacks, so this one's may not be real.", "This is the lowest state found from 14 collinear starts. The list's distances and energies, per Ti or Ni or Ir atom, are from rougher runs with fewer k-points, on the structure relaxed from parallel spins. Some spins of a parallel start turned over by themselves, so there is no relaxed parallel state to compare with. The list leaves out the state without moments, which lies at +18.6."]}}